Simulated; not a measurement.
{"formula": "La2Rh12Sb7", "space_group": "P-3", "property": "Mössbauer parameters", "of": {"nucleus": "121Sb"}, "method": {"name": "r²SCAN", "program": "dft", "known_error": "In our tests its isomer shifts missed 16 measured ones by 0.5 mm/s on average, and its quadrupole couplings missed 83 measured ones of various elements, three of them Sb's, by 10% in the median."}, "notes": ["The parameters are for atoms at rest. Velocities are for the γ ray of 37.13 keV. The coupling is eQVzz, for the ground level's tabulated quadrupole moment Q of −543 mb (Stone, IAEA, INDC(NDS)-0833, 2021). A site's number counts its element's sites in the structure's order.", "The isomer shift is against InSb, from the density at the nucleus by a straight line that is fitted to the measured shifts of 16 sites. In our tests that line put InSb itself at +0.47 mm/s, and not at zero. How well it ranks similar crystals hasn't been tested.", "Spin–orbit coupling is left out, which can move the gradients at and beside Sb. In our tests it moved some heavy elements' by next to nothing, and Bi's in Bi₂Se₃ by over half."], "values": {"sites": {"Sb1": {"isomer_shift_mm_per_s": 0.99, "quadrupole_coupling_mm_per_s": -11.01, "Vzz_1e21_V_per_m2": 25.1, "asymmetry": 0, "Vzz_axis": "along c"}, "Sb2": {"isomer_shift_mm_per_s": 2.59, "quadrupole_coupling_mm_per_s": 2.09, "Vzz_1e21_V_per_m2": -4.77, "asymmetry": 0.78, "Vzz_axis": "at 28° to its shortest bond (to Rh)"}}, "mean_isomer_shift_mm_per_s": 2.36}, "structure": {"cell": {"a": 10.474, "c": 4.126}, "sites": [["La", "2d", "1/3", "2/3", 0.2549], ["Rh", "6g", 0.0625, 0.4413, 0.7493], ["Rh", "6g", 0.1205, 0.2637, 0.2571], ["Sb", "1a", 0, 0, 0], ["Sb", "6g", 0.11, 0.7094, 0.7536]], "relaxed_in": "r²SCAN", "starting_structure": "a calculated one from the Alexandria database"}, "ground_state": {"method": "r²SCAN", "program": "dft", "energy_above_hull_meV_per_atom": 0, "magnetic_order": "none"}, "notes_on_the_results": {"notes": ["By Löwdin's projections, Sb1's valence shell holds 1.58 s and 3.19 p electrons, of which the p orbital along the axis of Vzz holds 0.97 electrons, and the two across it 1.11 each on average; Sb2's valence shell holds 1.46 s and 3.33 p electrons, of which the p orbital along the axis of Vzz holds 1.13 electrons, and the two across it 1.10 each on average. These counts move charge from anions to cations, so they compare only between sites with like neighbours, and to about 0.03 electron. In our tests an imbalance of under 0.2 electron followed the gradient poorly. In a few test crystals an s electron was worth about −19 mm/s of shift, and a p electron +1."]}, "run_times": {"this_property": ["r²SCAN single point with electric field gradients, 2 runs (21 atoms): 18 s (300 k-points) and 29 s (468 k-points) on 16 vCPUs (AMD EPYC).", "r²SCAN single point (21 atoms, 300 k-points): 33 s on 16 vCPUs (AMD EPYC).", "Together these used 21 vCPU-minutes."]}}